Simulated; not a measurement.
{"formula": "BeSnAs2", "space_group": "I-42d", "property": "phonon spectrum", "method": {"name": "harmonic phonons by finite displacements in r²SCAN", "program": "The DFT code for the forces and phonopy 4.13 for the interpolation, with our own scripts for the force constants and sums", "known_error": "In our tests of r²SCAN on insulators without moments, the highest optical frequency at Γ, without any longitudinal shift, was typically 1.3% from the measured one (91 crystals) and the entropy at 298 K 1.2% (62), with nine in ten within about 6 and 4%, but one soft polar mode was 30% too low."}, "notes": ["The force constants are from frozen waves at 4 distinct wavevectors, on a superlattice that is at least 11 Å across.", "The LO–TO splitting is from Born charges and ε∞ found by perturbation theory with r²SCAN.", "The optical frequencies at Γ are without the shift of the longitudinal modes.", "The sums over the modes are given whether or not the crystal survives to each temperature, and leave out anharmonicity and thermal expansion.", "An instability between the calculated wavevectors could be missed, as could a weak one to a uniform strain.", "The Debye temperature is that of a Debye spectrum with the same mean frequency, and can lie far from the usual one, which rests on the sound waves.", "The dispersion's lines are in the reciprocal axes of the conventional cell, and run from Γ up to the wave that doubles the primitive cell. A point with * is interpolated, which is least sure for the lowest branches, and can make a real mode imaginary. At ζ = 0 the longitudinal modes have their shift for that direction.", "Wavevectors q are in the reciprocal axes of the conventional cell.", "The values leave out spin–orbit coupling.", "The remaining notes are on the crystal's structure and ground state.", "With spin–orbit coupling a gap in r²SCAN is usually too narrow, so it needn't be nearer the real one than the gap without."], "structure": {"cell": {"a": 5.613, "c": 11.295}, "sites": [["Be", "4a", 0, 0, 0], ["Sn", "4b", 0, 0, 0.5], ["As", "8d", 0.1974, 0.25, 0.125]], "relaxed_in": "r²SCAN", "starting_structure": "a calculated one from the Materials Project"}, "values": {"has_imaginary_modes": false, "highest_frequency_cm-1": 526, "optical_frequencies_at_gamma_cm-1": [84, 84, 114, 122, 138, 138, 187, 188, 211, 223, 223, 228, 228, 228, 232, 445, 445, 483, 483, 512, 517], "highest_longitudinal_frequency_at_gamma_cm-1": 526, "frequencies_at_zone_boundary_cm-1": {"q = (1/2, 1/2, 0)": [61, 61, 66, 66, 86, 86, 124, 124, 166, 166, 206, 206, 228, 228, 229, 229, 232, 232, 465, 465, 477, 477, 518, 518], "q = (0, 0, 1)": [64, 64, 74, 74, 89, 89, 117, 117, 145, 145, 210, 210, 227, 227, 231, 231, 233, 233, 453, 453, 489, 489, 520, 520], "q = (1/2, 0, 1/2)": [66, 76, 85, 92, 93, 102, 130, 137, 143, 162, 185, 189, 215, 220, 233, 236, 236, 241, 452, 465, 472, 484, 492, 499]}, "dispersion_cm-1": {"(ζ, 0, 0)": {"ζ = 0": [0, 0, 0, 84, 84, 114, 122, 138, 141, 187, 188, 211, 223, 223, 228, 229, 232, 234, 445, 446, 483, 492, 512, 517], "ζ = 1/4*": [40, 49, 62, 86, 92, 105, 116, 139, 141, 183, 187, 200, 218, 222, 231, 231, 235, 237, 447, 452, 480, 489, 504, 505], "ζ = 1/2*": [67, 75, 81, 87, 102, 111, 118, 135, 144, 171, 179, 188, 215, 220, 235, 235, 237, 239, 452, 465, 472, 483, 495, 497], "ζ = 3/4*": [70, 73, 78, 86, 88, 98, 118, 124, 151, 153, 191, 198, 222, 224, 231, 234, 236, 240, 454, 460, 481, 487, 507, 509], "ζ = 1": [64, 64, 74, 74, 89, 89, 117, 117, 145, 145, 210, 210, 227, 227, 231, 231, 233, 233, 453, 453, 489, 489, 520, 520]}, "(ζ, ζ, 0)": {"ζ = 0": [0, 0, 0, 84, 84, 114, 122, 138, 141, 187, 188, 211, 223, 223, 228, 229, 232, 234, 445, 446, 483, 492, 512, 517], "ζ = 1/8*": [25, 31, 50, 83, 91, 107, 117, 140, 140, 186, 188, 204, 223, 223, 228, 229, 231, 239, 447, 449, 483, 490, 508, 510], "ζ = 1/4*": [47, 61, 77, 86, 89, 98, 112, 134, 142, 187, 193, 195, 222, 223, 227, 229, 235, 240, 451, 457, 482, 484, 504, 506], "ζ = 3/8*": [61, 65, 77, 78, 81, 90, 111, 137, 146, 180, 197, 204, 224, 226, 228, 229, 235, 235, 457, 467, 475, 481, 511, 513], "ζ = 1/2": [61, 61, 66, 66, 86, 86, 124, 124, 166, 166, 206, 206, 228, 228, 229, 229, 232, 232, 465, 465, 477, 477, 518, 518]}, "(0, 0, ζ)": {"ζ = 0": [0, 0, 0, 84, 84, 114, 128, 138, 138, 187, 188, 211, 223, 223, 228, 229, 229, 236, 445, 445, 483, 483, 517, 526], "ζ = 1/4*": [21, 21, 34, 83, 83, 110, 125, 136, 136, 189, 191, 205, 224, 224, 229, 229, 231, 236, 446, 446, 484, 484, 517, 525], "ζ = 1/2*": [41, 41, 64, 79, 79, 101, 121, 129, 129, 186, 198, 200, 226, 226, 230, 230, 234, 234, 450, 450, 485, 485, 517, 524], "ζ = 3/4*": [57, 57, 76, 76, 83, 93, 121, 121, 126, 167, 206, 206, 226, 226, 231, 232, 232, 233, 452, 452, 488, 488, 518, 522], "ζ = 1": [64, 64, 74, 74, 89, 89, 117, 117, 145, 145, 210, 210, 227, 227, 231, 231, 233, 233, 453, 453, 489, 489, 520, 520]}}, "density_of_states": {"bin_width_cm-1": 40, "percent_of_modes": [1, 12, 15, 9, 12, 25, 0, 0, 0, 0, 0, 12, 13, 0]}, "mean_frequency_cm-1": 237, "mean_frequency_by_element_cm-1": {"Be": 460, "Sn": 141, "As": 174}, "debye_temperature_of_the_mean_frequency_K": 455, "widest_gap_cm-1": 204, "branch_groups": [{"branches": 18, "range_cm-1": [0, 241], "kinetic_energy_percent": {"As": 65, "Sn": 33}}, {"branches": 6, "range_cm-1": [445, 526], "kinetic_energy_percent": {"Be": 94}}], "zero_point_energy_meV_per_atom": 44.1, "vibrational_free_energy_meV_per_atom": {"50 K": 44, "100 K": 40, "200 K": 25, "298 K": -1, "600 K": -119, "1000 K": -333}, "vibrational_entropy_J_per_K_mol_atoms": {"50 K": 3.1, "100 K": 9.5, "200 K": 20.6, "298 K": 28.8, "600 K": 45.0, "1000 K": 57.4}, "isochoric_heat_capacity_J_per_K_mol_atoms": {"50 K": 6.0, "100 K": 12.7, "200 K": 19.1, "298 K": 21.8, "600 K": 24.0, "1000 K": 24.6}, "isochoric_specific_heat_at_298_K_J_per_g_K": 0.314, "mean_on_site_force_constant_N_per_m": {"Be": 116, "Sn": 177, "As": 163}, "rms_displacement_along_one_axis_at_298_K_Å": {"Be": 0.098, "Sn": 0.087, "As": 0.085}, "rms_displacement_along_one_axis_at_0_K_Å": {"Be": 0.068, "Sn": 0.037, "As": 0.04}, "rms_displacement_by_axis_at_298_K_Å": {"Be": {"c": 0.097, "perpendicular to c": 0.098}, "Sn": {"c": 0.088, "perpendicular to c": 0.087}, "As": {"c": 0.085, "perpendicular to c": 0.085}}}, "ground_state": {"method": "r²SCAN", "program": "dft", "energy_above_hull_meV_per_atom": 0, "magnetic_order": "none"}, "notes_on_the_results": {"notes": ["The zone's boundary is listed only where a wave doubles the cell. The softest mode there has 57% of its kinetic energy on Sn and 42% on As. Sn moves furthest.", "The remaining notes are on the crystal's structure and ground state.", "At its size, the gap in r²SCAN is typically 20 to 40% too narrow, by our tests, and can be under half the real one."]}, "run_times": {"this_property": ["r²SCAN single point, 9 runs (8 atoms, 128 k-points): 12 to 25 s each on 4 vCPUs (AMD EPYC), summing to 3.0 min.", "r²SCAN single point, 23 runs (16 atoms, 64 k-points): 12 to 24 s each on 16 vCPUs (AMD EPYC), summing to 6.1 min.", "r²SCAN DFPT permittivity and Born charges with their ground state (8 atoms, 147 k-points, 8×8×8 k-mesh for the density and further k-points of its own for the field's response): 7.1 min on 4 vCPUs (Intel Xeon Platinum 8488C).", "phonopy, phonon spectrum and thermal properties from given force constants (8 atoms): 2 s on 4 vCPUs (Intel Xeon).", "phonopy, phonon density of states from given force constants (8 atoms): 1 s on 4 vCPUs (Intel Xeon).", "phonopy, phonon dispersion from given force constants (8 atoms): 1 s on 4 vCPUs (Intel Xeon).", "Together these used 2.3 vCPU-hours."]}}